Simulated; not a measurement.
{"formula": "SiSeS", "space_group": "Ima2", "property": "surface energy and band edges", "of": {"face": "(0 0 1)", "terminations": ["S, with Si at 1.14 Å beneath it as cut", "Se, with Si at 1.20 Å beneath it as cut"]}, "method": {"name": "r²SCAN+rVV10 on a slab", "program": "dft"}, "notes": ["The cut breaks no bond between nearest neighbours.", "The slab's two sides differ, so its energy and stress are their means, and any pair of numbers is in the order of the terminations.", "The slab is bare and stoichiometric. A learned potential (PET-OMat) chose its cut.", "The remaining notes are on the crystal's structure and ground state.", "The gap in r²SCAN+rVV10 is typically 20 to 30% too narrow, by our tests."], "caution": "Some of these results are doubtful; see the notes after them.", "values": {"mean_surface_energy_J_per_m2": null, "ionisation_energy_eV": null, "electron_affinity_eV": null}, "structure": {"cell": {"a": 5.672, "b": 5.731, "c": 9.7}, "sites": [["Si", "4a", 0, 0, 0], ["Se", "4b", 0.25, 0.2289, 0.1238], ["S", "4b", 0.25, 0.6974, 0.383]], "relaxed_in": "r²SCAN+rVV10", "starting_structure": "a calculated one from the Open Quantum Materials Database", "slab": {"atoms": 30, "thickness_A": 24.2, "surface_cell": {"a": 5.67, "b": 5.73, "gamma": 90.0}}}, "ground_state": {"method": "r²SCAN+rVV10", "program": "dft", "energy_above_hull_meV_per_atom": 15, "magnetic_order": "none"}, "notes_on_the_results": {"notes": ["As cut, the slab has an electric field inside, from a polar cut or from charge that passes between its sides, and it wasn't relaxed. Another termination of this face needn't have one. Such a field tilts a slab's levels, and makes its energy depend on its thickness. So its figures are unreliable, and none is given as a value."], "on_the_method": {"known_error": "None applies, since it gives no value."}}, "run_times": {"this_property": ["The learned potential PET-OMat, first guess at the structure, which DFT may not use (6 atoms): 9 s on 4 vCPUs (AMD EPYC).", "The learned potential PET-OMat, screening and relaxations of candidate slabs, 5 runs (at most 128 atoms): from 35 s (1 face) to 4.9 min (14 faces) on 16 vCPUs, summing to 9.2 min.", "r²SCAN+rVV10 single point, 6 runs (cell with vacuum): from 14 s (30 atoms, 12 k-points) to 37 s (54 atoms, 8 k-points) on 16 vCPUs (AMD EPYC), summing to 2.1 min.", "r²SCAN+rVV10 single point, 6 runs: from 9 s (6 atoms, 80 k-points) to 30 s (30 atoms, 6 k-points, cell with vacuum) on 4 vCPUs (AMD EPYC), summing to 80 s.", "r²SCAN+rVV10 relaxation in a fixed cell, 2 runs (6 k-points, cell with vacuum): 21 s (42 atoms, 4 steps) and 23 s (30 atoms, 6 steps) on 16 vCPUs (AMD EPYC).", "r²SCAN+rVV10 single point with band energies (42 atoms, 12 k-points, bands at 18 k-points, cell with vacuum): 56 s on 16 vCPUs (AMD EPYC).", "r²SCAN+rVV10 single point with band energies, 2 runs (6 atoms, bands at 1 k-point): 6 s (4×4×4 k-mesh) and 6 s (48 k-points) on 4 vCPUs (AMD EPYC).", "HSE06 single point with band energies (6 atoms, 4×4×4 k-mesh, bands at 1 k-point): 13 s on 16 vCPUs (AMD EPYC).", "HSE06 single point (30 atoms, 6 k-points, cell with vacuum): 58 s on 16 vCPUs (AMD EPYC).", "Together these used 3.9 vCPU-hours.", "These runs were for 5 cuts of its faces together."]}}